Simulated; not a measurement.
{"formula": "InIrF6", "space_group": "C2/m", "property": "Mössbauer parameters", "of": {"nucleus": "193Ir"}, "method": {"name": "r²SCAN+rVV10", "program": "dft", "known_error": "These runs use's own PAW data, which differ from the ground state's."}, "notes": ["Spin–orbit coupling is left out, which can move the gradients at and beside In and Ir. In our tests it moved some heavy elements' by next to nothing, and Bi's in Bi₂Se₃ by over half.", "The remaining notes are on the crystal's structure and ground state.", "In our tests on compounds of Rh, Ir, Pd, Pt or Au with oxygen or a halogen, the gap in r²SCAN+rVV10 was typically 30 to 50% narrower than HSE06's, which may itself be too wide.", "With spin–orbit coupling a gap in r²SCAN+rVV10 is usually too narrow, so it needn't be nearer the real one than the gap without."], "values": {"sites": {"Ir": {"isomer_shift_mm_per_s": -3.07, "quadrupole_splitting_mm_per_s": 1.4, "Vzz_1e21_V_per_m2": 8.87, "asymmetry": 0.38, "Vzz_axis": "at 87° to its shortest bond (to F)"}}}, "structure": {"cell": {"a": 5.175, "b": 8.023, "c": 5.163, "beta": 102.35}, "sites": [["In", "2a", 0, 0, 0], ["Ir", "2d", 0, 0.5, 0.5], ["F", "4i", 0.2193, 0, 0.7115], ["F", "8j", 0.2213, 0.3426, 0.7598]], "relaxed_in": "r²SCAN+rVV10", "starting_structure": "a calculated one from the Alexandria database"}, "ground_state": {"method": "r²SCAN+rVV10", "program": "dft", "energy_above_hull_meV_per_atom": 77, "magnetic_order": "none"}, "notes_on_the_results": {"notes": ["The parameters are for atoms at rest. Velocities are for the γ ray of 73 keV. The splitting has the sign of eQVzz, for the ground level's tabulated quadrupole moment Q of +751 mb (Stone, IAEA, INDC(NDS)-0833, 2021).", "By Löwdin's projections in the DFT code, Ir's d orbitals hold 7.11 electrons, and dxy + dx²−y² − (dxz + dyz)/2 − dz² is +0.25, with z along the axis of Vzz. These counts move charge from anions to cations, so they compare only between sites with like neighbours, and to about 0.03 electron. A positive imbalance makes Vzz more positive, but uneven p orbitals, which aren't counted, often outweigh it.", "The isomer shift is against Ir metal, from the density at the nucleus by a straight line that is fitted to the measured shifts of 7 sites. So few sites make the known error itself unsure, and five of them are complex ions, which we calculated in salts of our own choice."]}, "run_times": {"this_property": ["r²SCAN+rVV10 single point with electric field gradients (8 atoms, 392 k-points): 22 s on 4 vCPUs (Intel Xeon).", "r²SCAN+rVV10 single point (8 atoms, 392 k-points): 17 s on 4 vCPUs (AMD EPYC).", "Together these used 2.6 vCPU-minutes."]}}